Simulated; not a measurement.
{"formula": "W2N3", "space_group": "P6_3/mmc", "property": "lattice thermal conductivity", "of": {"temperature_K": 300}, "method": {"name": "the phonons' Boltzmann equation by relaxation times, with three-phonon and isotope scattering but none by electrons, and wave-like tunnelling between branches, on forces from r²SCAN+rVV10", "program": "The DFT code and phono3py 4.13, with our own scripts for the force constants", "known_error": "In our tests near 300 K, some in PBEsol, crystals that were too anharmonic for this method or had imaginary modes came out at 0.3 to 4 times the measured value."}, "notes": ["The supercells' electrons are smeared by 0.2 eV, which weakens any anomaly that comes from the Fermi surface.", "Wavevectors q are in the reciprocal axes of the conventional cell.", "The values leave out spin–orbit coupling.", "The remaining notes are on the crystal's structure and ground state.", "A real form can lie above another if it is made at high pressure or temperature. DFT can also misrank two forms, as r²SCAN puts rutile above anatase, and hcp Co above bcc."], "caution": "Some of these results are doubtful; see the notes after them.", "structure": {"cell": {"a": 2.889, "c": 15.406}, "sites": [["W", "4f", "1/3", "2/3", 0.6553], ["N", "2c", "1/3", "2/3", 0.25], ["N", "4f", "1/3", "2/3", 0.0833]], "relaxed_in": "r²SCAN+rVV10", "starting_structure": "a calculated one from the Materials Project"}, "values": {"conductivity_W_per_m_K": null}, "ground_state": {"method": "r²SCAN+rVV10", "program": "dft", "energy_above_hull_meV_per_atom": 380, "magnetic_order": "none"}, "notes_on_the_results": {"notes": ["The conductivity isn't settled, since the fitted force constants give imaginary phonons, among them one of 0.3i cm⁻¹ at q = (0, 0, 1/4) (in the Brillouin zone of P6_3/mmc), moving the atoms mostly perpendicular to c, with 90% of its kinetic energy on W and 10% on N, which may be the fit's error or a real instability.", "With the imaginary modes simply left out, phono3py gives 13 W/(m K) at 300 K, as a mean over directions, with principal values from 1.5 to 18. That is by relaxation times and tunnelling, and without four-phonon scattering. It may be far off, and counts as no value. In our test in DFT, five real crystals with modes of up to 110i cm⁻¹ came out at 0.3 to 1.9 times their measured conductivities.", "In r²SCAN+rVV10 the crystal has no gap, or one of under 0.1 eV. Heat that electrons carry, which is most of a good metal's, is left out, and so is their scattering of phonons. In our test, InAs, InSb and black phosphorus, whose calculated gaps are under 0.1 eV, came within 13% of their measured conductivities. Cu, TiC and θ-TaN came within 15% of the lattice's part in published calculations that have that scattering, but W was 4 times as high. Al was about 2 to 3.5 times as high as published even without it. TiN, HfN, TaC and NbC, which were checked for their high values, were 4 to 9 times as high as published lattice parts.", "Its harmonic spectrum, by frozen waves, leaves it unsettled whether any mode is imaginary. The lowest came out at 5i cm⁻¹ at Γ.", "The remaining notes are on the crystal's structure and ground state.", "The crystal lies 380 meV per atom above another structure of this formula, one from the Materials Project in space group Cm."]}, "run_times": {"this_property": ["Drawing of randomly displaced supercells: 1 s on 4 vCPUs (AMD EPYC).", "r²SCAN+rVV10 single point, 72 runs: from 12 s (30 atoms, 50 k-points) to 64 s (50 atoms, 105 k-points) on 16 vCPUs (AMD EPYC), summing to 30 min.", "phono3py, harmonic phonons, after a fit of force constants to given forces (10 atoms, 867 q-points): 11 s on 16 vCPUs (AMD EPYC).", "phono3py, phonon Boltzmann transport by relaxation times with three-phonon scattering, after a fit of force constants to given forces (10 atoms, 867 q-points): 58 s on 16 vCPUs (AMD EPYC).", "Together these used 8.4 vCPU-hours."]}}